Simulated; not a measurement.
{"series": "A free film of a compound in the phase polar orthorhombic (Pca2₁) with (001) faces, 6 layers of cations thick, in a 1×2 cell, at its crystal's own lattice, with 2 × (OH⁻ added on the polarisation's positive face and H⁺ added on its negative one) in the cell, doped with 1 × (1 Si for the host's cation) in the cell", "what_changes": "the compound", "about": "These values are gathered from the members' own records, and the series may have further members that aren't given here. A pair of members is compared in the methods that have both. The methods disagree on it if two put it in opposite orders, each by more than any stated margin, and it's otherwise too close to tell if one is within that margin. Signs are counted likewise. A percentage is null where the mean size is within the margin. Agreement between methods doesn't show that they're right.", "quantities": [{"quantity": "the segregation energy from the middle to the top layer, in eV for each atom of the first-named dopant", "methods_and_checks": ["Single points, in VASP unless another code is named, on r²SCAN+rVV10 structures that the learned potential PET-MAD searched, at 0 K with static nuclei. One-shot HSE06 is HSE06's energy and levels on r²SCAN+rVV10's orbitals, without self-consistency. Each member is in the lowest form that was found to keep its phase and its dopants' depth, and their sites in those needn't be alike. r²SCAN+rVV10's segregation energies, against 4 estimated from annealed surfaces (Y in ZrO2 and Al2O3, Ca in MgO and Mg in Al2O3): 143% off on average (our mark is 50%), and 3 are too large in size; 4 of 4 have the right sign. This missed our marks. Their trends across dopants, and the solution energies, are unchecked. A search with twice the effort, from another seed, found a lower form, by over 0.05 eV a cell, in 3 of 35 of the dopants' depths that keep their phase. The largest gain was 1.05 eV a cell, or 70% of their mean solution energy."], "members": [{"member": "HfO2", "note": "Its top is the polarisation's negative face.", "r²SCAN+rVV10": -2.314, "r²SCAN": -2.265, "PBEsol": -2.202, "LDA": -2.355, "one-shot HSE06": -2.366}, {"member": "ZrO2", "note": "Its top is the polarisation's negative face.", "r²SCAN+rVV10": -1.879, "r²SCAN": -1.84, "PBEsol": -1.902, "LDA": -2.06, "one-shot HSE06": -2.054}, {"member": "Hf0.5Zr0.5O2", "note": "Its record lists doubts. Its top is the polarisation's negative face."}], "agreement": {"margin": 0.03, "all methods": {"on_each_member's_sign": {"agree": 2, "disagree": 0}, "on_each_pair's_order": {"agree": 1, "disagree": 0}}, "r²SCAN against r²SCAN+rVV10": {"on_each_member's_sign": {"agree": 2, "disagree": 0}, "on_each_pair's_order": {"agree": 1, "disagree": 0}, "mean_difference": 0.044, "mean_absolute_difference_as_percent_of_the_mean_size": 2.1, "mean_absolute_difference_in_changes_between_members_as_percent_of_their_mean_size": 2.3}, "PBEsol against r²SCAN+rVV10": {"on_each_member's_sign": {"agree": 2, "disagree": 0}, "on_each_pair's_order": {"agree": 1, "disagree": 0}, "mean_difference": 0.0445, "mean_absolute_difference_as_percent_of_the_mean_size": 3.2, "mean_absolute_difference_in_changes_between_members_as_percent_of_their_mean_size": 31.0}, "LDA against r²SCAN+rVV10": {"on_each_member's_sign": {"agree": 2, "disagree": 0}, "on_each_pair's_order": {"agree": 1, "disagree": 0}, "mean_difference": -0.111, "mean_absolute_difference_as_percent_of_the_mean_size": 5.3, "mean_absolute_difference_in_changes_between_members_as_percent_of_their_mean_size": 32.2}, "one-shot HSE06 against r²SCAN+rVV10": {"on_each_member's_sign": {"agree": 2, "disagree": 0}, "on_each_pair's_order": {"agree": 1, "disagree": 0}, "mean_difference": -0.113, "mean_absolute_difference_as_percent_of_the_mean_size": 5.4, "mean_absolute_difference_in_changes_between_members_as_percent_of_their_mean_size": 28.3}}}, {"quantity": "the segregation energy from the middle to the bottom layer, in eV for each atom of the first-named dopant", "methods_and_checks": ["Single points, in VASP unless another code is named, on r²SCAN+rVV10 structures that the learned potential PET-MAD searched, at 0 K with static nuclei. One-shot HSE06 is HSE06's energy and levels on r²SCAN+rVV10's orbitals, without self-consistency. Each member is in the lowest form that was found to keep its phase and its dopants' depth, and their sites in those needn't be alike. r²SCAN+rVV10's segregation energies, against 4 estimated from annealed surfaces (Y in ZrO2 and Al2O3, Ca in MgO and Mg in Al2O3): 143% off on average (our mark is 50%), and 3 are too large in size; 4 of 4 have the right sign. This missed our marks. Their trends across dopants, and the solution energies, are unchecked. A search with twice the effort, from another seed, found a lower form, by over 0.05 eV a cell, in 3 of 35 of the dopants' depths that keep their phase. The largest gain was 1.05 eV a cell, or 70% of their mean solution energy."], "members": [{"member": "HfO2", "note": "Its top is the polarisation's negative face.", "r²SCAN+rVV10": -1.424, "r²SCAN": -1.305, "PBEsol": -1.336, "LDA": -1.443, "one-shot HSE06": -1.247}, {"member": "ZrO2", "note": "Its top is the polarisation's negative face.", "r²SCAN+rVV10": -1.124, "r²SCAN": -1.037, "PBEsol": -1.028, "LDA": -1.141, "one-shot HSE06": -1.051}, {"member": "Hf0.5Zr0.5O2", "note": "Its record lists doubts. Its top is the polarisation's negative face.", "r²SCAN+rVV10": -1.275, "r²SCAN": -1.144, "PBEsol": -1.221, "LDA": -1.347, "one-shot HSE06": -1.095}], "agreement": {"margin": 0.03, "all methods": {"on_each_member's_sign": {"agree": 3, "disagree": 0}, "on_each_pair's_order": {"agree": 3, "disagree": 0}}, "r²SCAN against r²SCAN+rVV10": {"on_each_member's_sign": {"agree": 3, "disagree": 0}, "on_each_pair's_order": {"agree": 3, "disagree": 0}, "mean_difference": 0.112, "mean_absolute_difference_as_percent_of_the_mean_size": 8.8, "mean_absolute_difference_in_changes_between_members_as_percent_of_their_mean_size": 14.7}, "PBEsol against r²SCAN+rVV10": {"on_each_member's_sign": {"agree": 3, "disagree": 0}, "on_each_pair's_order": {"agree": 3, "disagree": 0}, "mean_difference": 0.0793, "mean_absolute_difference_as_percent_of_the_mean_size": 6.2, "mean_absolute_difference_in_changes_between_members_as_percent_of_their_mean_size": 14.0}, "LDA against r²SCAN+rVV10": {"on_each_member's_sign": {"agree": 3, "disagree": 0}, "on_each_pair's_order": {"agree": 3, "disagree": 0}, "mean_difference": -0.036, "mean_absolute_difference_as_percent_of_the_mean_size": 2.8, "mean_absolute_difference_in_changes_between_members_as_percent_of_their_mean_size": 18.3}, "one-shot HSE06 against r²SCAN+rVV10": {"on_each_member's_sign": {"agree": 3, "disagree": 0}, "on_each_pair's_order": {"agree": 3, "disagree": 0}, "mean_difference": 0.143, "mean_absolute_difference_as_percent_of_the_mean_size": 11.2, "mean_absolute_difference_in_changes_between_members_as_percent_of_their_mean_size": 35.7}}}, {"quantity": "the solution energy in the middle, against the dopants' and the host's own compounds, in eV for each atom of the first-named dopant", "methods_and_checks": ["Single points, in VASP unless another code is named, on r²SCAN+rVV10 structures that the learned potential PET-MAD searched, at 0 K with static nuclei. One-shot HSE06 is HSE06's energy and levels on r²SCAN+rVV10's orbitals, without self-consistency. Each member is in the lowest form that was found to keep its phase and its dopants' depth, and their sites in those needn't be alike. r²SCAN+rVV10's segregation energies, against 4 estimated from annealed surfaces (Y in ZrO2 and Al2O3, Ca in MgO and Mg in Al2O3): 143% off on average (our mark is 50%), and 3 are too large in size; 4 of 4 have the right sign. This missed our marks. Their trends across dopants, and the solution energies, are unchecked. A search with twice the effort, from another seed, found a lower form, by over 0.05 eV a cell, in 3 of 35 of the dopants' depths that keep their phase. The largest gain was 1.05 eV a cell, or 70% of their mean solution energy."], "members": [{"member": "HfO2", "note": "Its top is the polarisation's negative face.", "r²SCAN+rVV10": 1.42, "r²SCAN": 1.466, "PBEsol": 1.321, "LDA": 1.292, "one-shot HSE06": 1.594}, {"member": "ZrO2", "note": "Its top is the polarisation's negative face.", "r²SCAN+rVV10": 1.159, "r²SCAN": 1.203, "PBEsol": 1.132, "LDA": 1.13, "one-shot HSE06": 1.388}, {"member": "Hf0.5Zr0.5O2", "note": "Its record lists doubts. Its top is the polarisation's negative face.", "r²SCAN+rVV10": 1.292, "r²SCAN": 1.328, "PBEsol": 1.233, "LDA": 1.209, "one-shot HSE06": 1.469}], "agreement": {"margin": 0.03, "all methods": {"on_each_member's_sign": {"agree": 3, "disagree": 0}, "on_each_pair's_order": {"agree": 3, "disagree": 0}}, "r²SCAN against r²SCAN+rVV10": {"on_each_member's_sign": {"agree": 3, "disagree": 0}, "on_each_pair's_order": {"agree": 3, "disagree": 0}, "mean_difference": 0.042, "mean_absolute_difference_as_percent_of_the_mean_size": 3.3, "mean_absolute_difference_in_changes_between_members_as_percent_of_their_mean_size": 3.8}, "PBEsol against r²SCAN+rVV10": {"on_each_member's_sign": {"agree": 3, "disagree": 0}, "on_each_pair's_order": {"agree": 3, "disagree": 0}, "mean_difference": -0.0617, "mean_absolute_difference_as_percent_of_the_mean_size": 4.8, "mean_absolute_difference_in_changes_between_members_as_percent_of_their_mean_size": 27.6}, "LDA against r²SCAN+rVV10": {"on_each_member's_sign": {"agree": 3, "disagree": 0}, "on_each_pair's_order": {"agree": 3, "disagree": 0}, "mean_difference": -0.08, "mean_absolute_difference_as_percent_of_the_mean_size": 6.2, "mean_absolute_difference_in_changes_between_members_as_percent_of_their_mean_size": 37.9}, "one-shot HSE06 against r²SCAN+rVV10": {"on_each_member's_sign": {"agree": 3, "disagree": 0}, "on_each_pair's_order": {"agree": 3, "disagree": 0}, "mean_difference": 0.193, "mean_absolute_difference_as_percent_of_the_mean_size": 15.0, "mean_absolute_difference_in_changes_between_members_as_percent_of_their_mean_size": 21.1}}}, {"quantity": "the solution energy in the top layer, against the dopants' and the host's own compounds, in eV for each atom of the first-named dopant", "methods_and_checks": ["Single points, in VASP unless another code is named, on r²SCAN+rVV10 structures that the learned potential PET-MAD searched, at 0 K with static nuclei. One-shot HSE06 is HSE06's energy and levels on r²SCAN+rVV10's orbitals, without self-consistency. Each member is in the lowest form that was found to keep its phase and its dopants' depth, and their sites in those needn't be alike. r²SCAN+rVV10's segregation energies, against 4 estimated from annealed surfaces (Y in ZrO2 and Al2O3, Ca in MgO and Mg in Al2O3): 143% off on average (our mark is 50%), and 3 are too large in size; 4 of 4 have the right sign. This missed our marks. Their trends across dopants, and the solution energies, are unchecked. A search with twice the effort, from another seed, found a lower form, by over 0.05 eV a cell, in 3 of 35 of the dopants' depths that keep their phase. The largest gain was 1.05 eV a cell, or 70% of their mean solution energy."], "members": [{"member": "HfO2", "note": "Its top is the polarisation's negative face.", "r²SCAN+rVV10": -0.894, "r²SCAN": -0.799, "PBEsol": -0.881, "LDA": -1.063, "one-shot HSE06": -0.772}, {"member": "ZrO2", "note": "Its top is the polarisation's negative face.", "r²SCAN+rVV10": -0.719, "r²SCAN": -0.637, "PBEsol": -0.771, "LDA": -0.93, "one-shot HSE06": -0.666}, {"member": "Hf0.5Zr0.5O2", "note": "Its record lists doubts. Its top is the polarisation's negative face."}], "agreement": {"margin": 0.03, "all methods": {"on_each_member's_sign": {"agree": 2, "disagree": 0}, "on_each_pair's_order": {"agree": 1, "disagree": 0}}, "r²SCAN against r²SCAN+rVV10": {"on_each_member's_sign": {"agree": 2, "disagree": 0}, "on_each_pair's_order": {"agree": 1, "disagree": 0}, "mean_difference": 0.0885, "mean_absolute_difference_as_percent_of_the_mean_size": 11.0, "mean_absolute_difference_in_changes_between_members_as_percent_of_their_mean_size": 7.4}, "PBEsol against r²SCAN+rVV10": {"on_each_member's_sign": {"agree": 2, "disagree": 0}, "on_each_pair's_order": {"agree": 1, "disagree": 0}, "mean_difference": -0.0195, "mean_absolute_difference_as_percent_of_the_mean_size": 4.0, "mean_absolute_difference_in_changes_between_members_as_percent_of_their_mean_size": 37.1}, "LDA against r²SCAN+rVV10": {"on_each_member's_sign": {"agree": 2, "disagree": 0}, "on_each_pair's_order": {"agree": 1, "disagree": 0}, "mean_difference": -0.19, "mean_absolute_difference_as_percent_of_the_mean_size": 23.6, "mean_absolute_difference_in_changes_between_members_as_percent_of_their_mean_size": 24.0}, "one-shot HSE06 against r²SCAN+rVV10": {"on_each_member's_sign": {"agree": 2, "disagree": 0}, "on_each_pair's_order": {"agree": 1, "disagree": 0}, "mean_difference": 0.0875, "mean_absolute_difference_as_percent_of_the_mean_size": 10.8, "mean_absolute_difference_in_changes_between_members_as_percent_of_their_mean_size": 39.4}}}, {"quantity": "the change in the top's vacuum level over the bottom's, with the dopants in the top layer, in eV", "methods_and_checks": ["Single points, in VASP unless another code is named, on r²SCAN+rVV10 structures that the learned potential PET-MAD searched, at 0 K with static nuclei. One-shot HSE06 is HSE06's energy and levels on r²SCAN+rVV10's orbitals, without self-consistency. Each member is in the lowest form that was found to keep its phase and its dopants' depth, and their sites in those needn't be alike. It hasn't been checked against measurements. A search with twice the effort, from another seed, found a lower form, by over 0.05 eV a cell, in 3 of 35 of the dopants' depths that keep their phase. The largest gain was 1.05 eV a cell, or 70% of their mean solution energy. With hydrogen on the faces, the levels depend on which of several nearly tied arrangements is lowest. In 33 of our first 94 watered films with several forms, those within 0.1 eV of each other differed by over 0.5 eV in the vacuum's step, and by up to 1.9 eV, or 30% of an ionisation energy. A doped film often has several nearly tied forms, and which is lowest can change the vacuum's step by 1 eV, or as much as its whole size."], "members": [{"member": "HfO2", "note": "Its top is the polarisation's negative face.", "r²SCAN+rVV10": 0.96, "r²SCAN": 0.96, "PBEsol": 0.93, "LDA": 0.95}, {"member": "ZrO2", "note": "Its top is the polarisation's negative face.", "r²SCAN+rVV10": 0.96, "r²SCAN": 0.96, "PBEsol": 0.94, "LDA": 0.96}, {"member": "Hf0.5Zr0.5O2", "note": "Its record lists doubts. Its top is the polarisation's negative face."}], "agreement": {"margin": 0.05, "all methods": {"on_each_member's_sign": {"agree": 2, "disagree": 0}, "on_each_pair's_order": {"agree": 0, "disagree": 0, "too_close_to_tell": 1}}, "r²SCAN against r²SCAN+rVV10": {"on_each_member's_sign": {"agree": 2, "disagree": 0}, "on_each_pair's_order": {"agree": 0, "disagree": 0, "too_close_to_tell": 1}, "mean_difference": 0.0, "mean_absolute_difference_as_percent_of_the_mean_size": 0.0, "mean_absolute_difference_in_changes_between_members_as_percent_of_their_mean_size": null}, "PBEsol against r²SCAN+rVV10": {"on_each_member's_sign": {"agree": 2, "disagree": 0}, "on_each_pair's_order": {"agree": 0, "disagree": 0, "too_close_to_tell": 1}, "mean_difference": -0.025, "mean_absolute_difference_as_percent_of_the_mean_size": 2.6, "mean_absolute_difference_in_changes_between_members_as_percent_of_their_mean_size": null}, "LDA against r²SCAN+rVV10": {"on_each_member's_sign": {"agree": 2, "disagree": 0}, "on_each_pair's_order": {"agree": 0, "disagree": 0, "too_close_to_tell": 1}, "mean_difference": -0.005, "mean_absolute_difference_as_percent_of_the_mean_size": 0.5, "mean_absolute_difference_in_changes_between_members_as_percent_of_their_mean_size": null}}}]}